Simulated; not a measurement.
{"formula": "TiO", "space_group": "P-62m", "property": "magnetic ground state among collinear orders", "method": {"name": "r²SCAN+U (U = 1.4 eV on Ti)", "program": "dft", "known_error": "On oxides and halides with a U in our tests, it told rightly whether a magnet has a net moment or is an antiferromagnet in 158 of 184, missed measured ordered moments by 0.3 μB on average, and gave an order to 10 of 11 that really have none."}, "notes": ["The moments are spins alone, and a site's is that within a sphere whose radius is about 0.4 of its atom's shortest bond.", "A label such as Ti2 counts that element's sites, in the structure's order.", "A U can give moments to a compound with one d electron that really has none, as it does the metal SrVO₃, and VO₂, whose ions really pair."], "caution": "Some of these results are doubtful; see the notes after them.", "structure": {"cell": {"a": 5.009, "c": 2.893}, "sites": [["Ti", "1a", 0, 0, 0], ["Ti", "2d", "1/3", "2/3", 0.5], ["O", "3f", 0.3917, 0, 0]], "relaxed_in": "r²SCAN+U (U = 1.4 eV on Ti)", "starting_structure": "a calculated one from the Materials Project"}, "values": {"magnetic_order": "antiferromagnetic", "kind_of_order_is_decided_in_this_method": true, "net_moment_μB_per_formula_unit": 0.0, "site_moments_μB": {"Ti2": [0.56, -0.56]}, "list_of_orders": [{"order": "the ground state's order (spins opposed in all of the Ti2–Ti2 pairs at 2.88 Å)", "energy_meV_per_magnetic_atom": -22}, {"order": "no moments", "energy_meV_per_magnetic_atom": 0}]}, "ground_state": {"method": "r²SCAN+U", "program": "dft", "energy_above_hull_meV_per_atom": 13}, "notes_on_the_results": {"notes": ["By their coarse meshes of k-points, the list's energies can be several meV off.", "In r²SCAN the crystal comes out with no moments instead.", "The lowest calculated mixture of competing phases rests on the fitted energy of Ti, with which that metal's compounds are usually off by 0.1 eV for each of its atoms, and seldom by over 0.3. Alloys and other metal-rich compounds of Ti are left out in r²SCAN+U, and one of them might lower the mixture.", "Spins are opposed in all of the Ti2–Ti2 pairs at 2.89 Å and in none at 4.09 Å. The pairs that O bridges at over 140° are Ti–O–Ti at 4.09 Å (150°), all parallel.", "This is the lowest state found from eight collinear starts. The list's distances and energies, per magnetic atom, are from rougher runs with fewer k-points, on the structure relaxed from parallel spins. With the two compared states relaxed and with the full k-points, this state lies 23 meV per magnetic atom below the state without moments. The atoms that count as magnetic here are 2/3 of the Ti.", "The electrons with a U may settle in several states, and this is the lowest that a search found in this cell.", "The crystal comes out as a metal with its U, which suits insulators: a U favours moments, and an order of charges or orbitals that would open a gap can be missed."]}}